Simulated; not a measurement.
{"formula": "BaBr2", "space_group": "Pnma", "property": "an insulator's quasiparticle gap, with spin–orbit coupling", "method": {"name": "G₀W₀ with spin–orbit coupling, starting from the crystal as relaxed in r²SCAN+rVV10", "program": "dft", "run_in": "G₀W₀ with spin–orbit coupling", "as_run": ["G₀W₀ from r²SCAN, by the DFT code, on the structure that r²SCAN+rVV10 relaxed in the DFT code, with the screening's full dependence on frequency and without phonons. Each band edge is then moved as spin–orbit coupling moves it in r²SCAN."], "by_quantity": ["band gap, least direct gap: G₀W₀ from r²SCAN, plus r²SCAN's shift by spin–orbit coupling"], "in_general": "One step of many-body perturbation theory corrects the band edges, usually r²SCAN's. With elements beyond Ni, each then moves as spin–orbit coupling moves it in r²SCAN. Excitons and phonons are left out. On 23 heavy-atom crystals it missed measured gaps by 0.2 eV on average and 0.9 at worst, mostly too wide. Beyond those, CsF's was 0.8 too narrow. Copper's filled d levels make gaps about 1 eV too narrow, probably partly because our basis is incomplete. The DFT code calculates the quasiparticle levels, and r²SCAN's with and without the coupling. Our own scripts extrapolate the first in plane waves and k-points, interpolate them onto the crystal's denser bands, and add the coupling's effect.", "caveats": ["No parameter was fitted to measurement, but r²SCAN is G₀W₀'s usual start here because it came nearest to measured gaps in tests, which may have included this crystal."]}, "notes": ["G₀W₀ from r²SCAN, by the DFT code, on the structure that r²SCAN+rVV10 relaxed in the DFT code, with the screening's full dependence on frequency and without phonons. Each band edge is then moved as spin–orbit coupling moves it in r²SCAN."], "structure": {"cell": {"a": 8.232, "b": 4.932, "c": 9.921}, "sites": [["Ba", "4c", 0.2487, 0.25, 0.1199], ["Br", "4c", 0.0292, 0.25, 0.8294], ["Br", "4c", 0.1438, 0.25, 0.4312]], "relaxed_in": "r²SCAN+rVV10", "starting_structure": "a measured one from the Crystallography Open Database"}, "values": {"band_gap_by_G₀W₀_plus_r²SCAN's_shift_by_spin–orbit_coupling_in_eV": 6.61, "least_direct_gap_by_G₀W₀_plus_r²SCAN's_shift_by_spin–orbit_coupling_in_eV": 6.61, "excess_of_the_least_direct_gap_over_the_band_gap_by_G₀W₀_plus_r²SCAN's_shift_by_spin–orbit_coupling_in_eV": 0}, "notes_on_the_results": {"notes": ["Band gap in G₀W₀, with spin–orbit coupling: 6.61 eV, direct, at Γ. Without the coupling the band gap is 6.77 eV. The steps and the error that follow are of that gap.", "In r²SCAN without rVV10, G₀W₀'s two edge states lie 4.72 eV apart. With bare exact exchange in place of r²SCAN's exchange and correlation they would lie 12.0 eV apart, so screening takes back 5.2 eV. The quasiparticles' weights Z are 0.81 at the top and 0.84 at the bottom.", "Convergence: 16 k-points, with the screening and the empty bands cut off at 100 eV, give an unconverged 6.35 eV. Extrapolating the mesh, from 8 and 16 points, changes that by +0.01 eV. Extrapolating the basis, by runs with harder PAW files and cutoffs of up to 260 eV on a coarser mesh, and by a remainder that is fitted to higher cutoffs in small cells, changes it by +0.41 eV. The numerical error is about ±0.07 eV, mostly from the basis."], "on_the_method": {"caveats": ["The numerical error is about ±0.07 eV, mostly from the basis."], "uncertainty_of_the_calculation": {"band gap": "0.07 eV"}}}, "run_times": {"this_calculation": ["G₀W₀@r²SCAN quasiparticle energies with their ground state, 3 runs (12 atoms): from 74 s (2 k-points, 963 bands, 100 eV screening cutoff) to 4.3 min (8 k-points, 963 bands, 100 eV screening cutoff) on 4 vCPUs (AMD EPYC), summing to 7.8 min.", "G₀W₀@r²SCAN quasiparticle energies with their ground state, 2 runs (12 atoms): 3.8 min (2 k-points, 2,027 bands, 165 eV screening cutoff) and 4.6 min (16 k-points, 963 bands, 100 eV screening cutoff) on 16 vCPUs.", "G₀W₀@r²SCAN quasiparticle energies with their ground state (12 atoms, 2 k-points, 3,923 bands, 260 eV screening cutoff): 10 min on 60 vCPUs (AMD EPYC).", "r²SCAN+rVV10 single point with band energies (12 atoms, 24 k-points, bands at 2 k-points): 13 s on 4 vCPUs (AMD EPYC).", "r²SCAN single point, 2 runs (12 atoms): 4 s (24 k-points) and 9 s (108 k-points) on 4 vCPUs (AMD EPYC).", "r²SCAN single point with band energies (12 atoms, 24 k-points, bands at 54 k-points): 5 s on 16 vCPUs (AMD EPYC).", "r²SCAN single point with band energies (12 atoms, 24 k-points, bands at 14 k-points): 7 s on 4 vCPUs (AMD EPYC).", "r²SCAN+SOC single point with band energies (12 atoms, 24 k-points, with a search for the band edges over many further k-points): 2.2 min on 16 vCPUs (AMD EPYC).", "Together these used 14 vCPU-hours."]}}